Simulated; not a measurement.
{"formula": "CuAlTeSe", "space_group": "Cc", "property": "Seebeck coefficient against doping and temperature", "of": {"carriers": "holes"}, "method": {"name": "Boltzmann equation at a constant relaxation time, on r²SCAN's bands with spin–orbit coupling", "program": "The DFT code and BoltzTraP2 26.3.1"}, "notes": ["BoltzTraP2 interpolated the bands from 332 k-points that symmetry leaves distinct, and misses further points near the edges by about 2 meV.", "Each mass is that of one parabolic band with as many holes and the same conductivity or Seebeck coefficient.", "The values without an axis are for grains of all orientations side by side. In so low a symmetry the axes are the conductivity's principal ones, which are found anew at each doping and temperature.", "While one sign of carrier conducts, the coefficient depends on how the relaxation time changes with energy, and not on its length. The second set of values has scattering in proportion to the density of states, which in doped crystals missed measurements by more, nearly always falling short, and sometimes had the wrong sign.", "Doping only moves the Fermi level in the static crystal's bands, which is crude at 10²¹ per cm³. Phonon drag and polarons are left out, and whether the crystal can be so doped or so heated isn't calculated.", "The remaining notes are on the crystal's structure and ground state.", "r²SCAN puts Cu's and Ag's filled d levels too high, so such a compound's gap is typically 0.6 to 1.1 eV too narrow, and can close."], "caution": "Some of these results are doubtful; see the notes after them.", "values": {"net_doping_per_cm3": [1e+18, 1e+19, 1e+20, 1e+21], "seebeck_coefficient_microvolt_per_K": {"300 K": [432, 247, 119, 62], "600 K": [592, 397, 227, 116], "900 K": [692, 494, 307, 156]}, "seebeck_coefficient_with_scattering_by_density_of_states_microvolt_per_K": {"300 K": [338, 154, 34, 1], "600 K": [464, 269, 102, 16], "900 K": [549, 354, 169, 42]}, "seebeck_coefficient_by_axis_microvolt_per_K": {"best conducting": {"300 K": [419, 232, 100, 56], "600 K": [563, 369, 200, 108], "900 K": [664, 467, 282, 150]}, "second": {"300 K": [451, 266, 134, 73], "600 K": [607, 412, 236, 131], "900 K": [698, 500, 310, 166]}, "third": {"300 K": [451, 268, 148, 56], "600 K": [638, 443, 269, 111], "900 K": [730, 533, 342, 154]}}, "conductivity_over_relaxation_time_1e18_per_ohm_m_s": {"300 K": [0.048, 0.45, 3.5, 24], "600 K": [0.034, 0.34, 3.0, 23], "900 K": [0.026, 0.26, 2.5, 20]}, "conductivity_over_relaxation_time_by_axis_1e18_per_ohm_m_s": {"best conducting": {"300 K": [0.086, 0.8, 5.5, 28], "600 K": [0.051, 0.5, 4.2, 25], "900 K": [0.034, 0.34, 3.2, 22]}, "second": {"300 K": [0.034, 0.33, 3.0, 23], "600 K": [0.029, 0.28, 2.7, 22], "900 K": [0.023, 0.23, 2.2, 19]}, "third": {"300 K": [0.024, 0.23, 2.1, 23], "600 K": [0.022, 0.22, 2.2, 21], "900 K": [0.021, 0.21, 2.1, 18]}}, "undoped_seebeck_coefficient_microvolt_per_K": {"900 K": -587}, "undoped_seebeck_coefficient_with_scattering_by_density_of_states_microvolt_per_K": {"900 K": -812}, "undoped_seebeck_coefficient_by_axis_microvolt_per_K": {"best conducting": {"900 K": -569}, "second": {"900 K": -579}, "third": {"900 K": -614}}, "undoped_conductivity_over_relaxation_time_1e18_per_ohm_m_s": {"900 K": 0.00053}, "undoped_conductivity_over_relaxation_time_by_axis_1e18_per_ohm_m_s": {"best conducting": {"900 K": 0.00056}, "second": {"900 K": 0.00053}, "third": {"900 K": 0.00051}}, "undoped_carriers_of_each_sign_per_cm3": {"900 K": 3300000000000000.0}, "fermi_level_below_the_valence_band_top_eV": {"300 K": [-0.06, 0.0, 0.1, 0.27], "600 K": [-0.2, -0.08, 0.05, 0.24], "900 K": [-0.39, -0.21, -0.02, 0.2]}, "conductivity_mass_in_electron_masses": {"300 K": [0.59, 0.62, 0.8, 1.2], "600 K": [0.83, 0.84, 0.93, 1.2], "900 K": [1.1, 1.1, 1.1, 1.4]}, "seebeck_mass_in_electron_masses": {"300 K": [0.62, 0.66, 0.96, 2.1], "600 K": [1.1, 1.1, 1.3, 2.2], "900 K": [1.5, 1.6, 1.7, 2.2]}, "highest_power_factor_over_relaxation_time_1e10_W_per_m_K2_s": {"300 K": 9.3, "600 K": 30, "900 K": 49}, "doping_at_that_power_factor_per_cm3": {"300 K": 1e+21, "600 K": 1e+21, "900 K": 1e+21}, "seebeck_coefficient_at_that_power_factor_microvolt_per_K": {"300 K": 62, "600 K": 116, "900 K": 156}, "with_a_coefficient_of_at_least_100_microvolt_per_K": {"highest_power_factor_over_relaxation_time_1e10_W_per_m_K2_s": {"300 K": 6.0}, "doping_at_that_power_factor_per_cm3": {"300 K": 2e+20}, "seebeck_coefficient_at_that_power_factor_microvolt_per_K": {"300 K": 101}}, "gap_of_these_bands_eV": 1.46}, "structure": {"cell": {"a": 8.228, "b": 8.225, "c": 7.037, "beta": 124.99}, "sites": [["Cu", "4a", 0, 0.1375, 0], ["Al", "4a", 0.0245, 0.3869, 0.499], ["Te", "4a", 0.1355, 0.1218, 0.7498], ["Se", "4a", 0.1385, 0.3758, 0.2491]], "relaxed_in": "r²SCAN", "starting_structure": "a calculated one from the Open Quantum Materials Database"}, "ground_state": {"method": "r²SCAN", "program": "dft", "energy_above_hull_meV_per_atom": 16, "magnetic_order": "none"}, "notes_on_the_results": {"notes": ["The bands have a gap of 1.46 eV, against a gap of 1.51 eV without spin–orbit coupling.", "Within 0.3 eV of their top, the valence bands have maxima at Γ (one valley) and at Γ (one valley, 0.13 eV lower).", "The undoped values hang on the gap, and the coefficient above all on the assumption that electrons and holes have the same relaxation time. At 900 K they hold only for a perfect crystal, since a real one's defects can outnumber so few carriers. At 900 K the coefficient can be tens of μV/K off, since the sums count no state over 18 kT from the Fermi level. At 300 and 600 K the gap is too wide for the sums to give them.", "The highest power factor is sought among the dopings of 10¹⁷ to 10²¹ per cm³ that give the coefficient the carriers' own sign, and leave the Fermi level within 0.5 eV of the gap. At 300, 600 and 900 K it is still rising at one of those limits. At 300 K its coefficient is under 100 μV/K in size, so the carriers' own conduction of heat would leave a poor thermoelectric."], "on_the_method": {"known_error": "In our only tests with gaps over 1 eV in r²SCAN, on three oxides and TiCoSb, whose gaps reach 2.2 eV, it fell short of all 14 measured coefficients, typically by a third."}}, "run_times": {"this_property": ["r²SCAN+SOC single point with band energies, 4 runs (8 atoms, 60 k-points): from 32 s (bands at 96 k-points) to 50 s (bands at 172 k-points) on 16 vCPUs, summing to 2.7 min.", "BoltzTraP2, band interpolation and Boltzmann transport (8 atoms, 18 bands, 332 irreducible k-points): 24 s on 4 vCPUs (Intel Xeon).", "BoltzTraP2, band interpolation and search for valleys (8 atoms, 18 bands, 332 irreducible k-points): 20 s on 4 vCPUs (Intel Xeon).", "Together these used 46 vCPU-minutes."]}}